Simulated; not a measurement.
{"formula": "CePdTl", "space_group": "P-62m", "property": "Bader charges", "method": {"name": "r²SCAN, with Bader's analysis of the density", "program": "our DFT code", "known_error": "In our tests on over 100 crystals, our DFT code's and VASP's mean charges of an element differed by 0.01 e in the median, and by about 0.3 e at most, in perchlorates, where our DFT code's match a calculation with all the electrons."}, "notes": ["Sites are numbered by element in the order of the structure's list, and are given only where an element's atoms differ by 0.05 e or more.", "A Bader charge is not an oxidation state: in a salt it's usually smaller, and in an alloy it also counts how the atoms share the space.", "Our own script averages the atoms' charges, and gives any maximum of the density on a bond between two like atoms of a non-metal or metalloid to those atoms.", "The values leave out spin–orbit coupling.", "The remaining notes are on the crystal's structure and ground state.", "r²SCAN leaves the 4f electron of trivalent Ce at the Fermi level, which can make an insulator a metal. A partly filled 4f shell has several states in r²SCAN, and a calculation can end in one that is up to 0.1 eV per atom above the lowest.", "r²SCAN can give a metal moments that are too large, or that the real one lacks, and can choose the wrong order."], "caution": "Some of these results are doubtful; see the notes after them.", "values": {"mean_charges_e": null}, "structure": {"cell": {"a": 7.914, "c": 3.966}, "sites": [["Ce", "3f", 0.4079, 0, 0], ["Pd", "1a", 0, 0, 0], ["Pd", "2d", "1/3", "2/3", 0.5], ["Tl", "3g", 0.7401, 0, 0.5]], "relaxed_in": "r²SCAN", "starting_structure": "a measured one from the Crystallography Open Database"}, "ground_state": {"method": "r²SCAN", "program": "our DFT code", "energy_above_hull_meV_per_atom": 0, "magnetic_order": "antiferromagnetic", "kind_of_order_is_decided_in_this_method": false}, "notes_on_the_results": {"notes": ["A run for this analysis departs from the ground state's: a moment differs by 1.96 μB. So one of the two isn't converged, or they are in different states. For that reason its figures, which follow, don't count as the crystal's values.", "Bader charges, in e, as each element's mean: Ce +1.45, Pd −1.01 and Tl −0.44.", "Where an element's atoms differ, their charges by site are: Pd1 −0.71 and Pd2 −1.16.", "The atoms' regions have mean volumes, in Å³, of: Ce 21.8, Pd 23.6 and Tl 26.3.", "The remaining notes are on the crystal's structure and ground state.", "Learned potentials relaxed some other structures of this formula and put them higher, and DFT didn't calculate them, so one may still be lower.", "The magnetic order is undecided, since the lowest states are too close to rank with confidence.", "Spin–orbit coupling takes the ground state's density of states at the Fermi level from 0.86 to 1.25 per eV per atom. So large a change may come from a sharp peak, and is then unreliable."]}, "run_times": {"this_property": ["Our DFT code, r²SCAN single point with Bader charges (18 atoms, 7×7×7 k-mesh, spin-polarised): 3.3 min on 16 vCPUs (AMD EPYC)."]}}